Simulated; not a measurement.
{"formula": "TaH", "space_group": "Cccm", "property": "Seebeck coefficient against doping and temperature", "of": {"carriers": "holes"}, "method": {"name": "Boltzmann equation at a constant relaxation time, on HSE06's bands with spin–orbit coupling, as our own script fitted them to its levels and r²SCAN's", "program": "The DFT code and BoltzTraP2 26.3.1", "known_error": "In our tests on five undoped semimetals at 300 K, it had the wrong sign in two, and missed the measured coefficients by 8 to 79 μV/K, while it gave another, Fe₂VAl, a false gap of about 1 eV. In later tests with the DFT code on ScAs and WSi₂, whose bands overlap by over 1 eV, it had the right signs, and missed their small coefficients by up to 7 μV/K. Our only test on a doped crystal whose bands overlap by over 0.1 eV in r²SCAN was Cu₃SbSe₄, which is really a semiconductor, and there it missed measured coefficients by up to 370 μV/K."}, "notes": ["Each mass is that of one parabolic band with as many holes and the same conductivity or Seebeck coefficient. Those are of the holes alone, and count the undoped crystal's own among them. The Seebeck mass is null where no such band was found.", "The values without an axis are for grains of all orientations side by side.", "While one sign of carrier conducts, the coefficient depends on how the relaxation time changes with energy, and not on its length. The second set of values has scattering in proportion to the density of states, which in doped crystals missed measurements by more, nearly always falling short, and sometimes had the wrong sign. Among undoped semimetals it had the measured sign in CoSi, NbP, NbAs, TaAs and ScAs, but on r²SCAN's bands not in Fe₂VAl.", "Doping only moves the Fermi level in the static crystal's bands, which is crude at 10²¹ per cm³. Phonon drag and polarons are left out, and whether the crystal can be so doped or so heated isn't calculated."], "caution": "Some of these results are doubtful; see the notes after them.", "values": {"seebeck_coefficient_microvolt_per_K": null}, "structure": {"cell": {"a": 3.509, "b": 4.793, "c": 4.851}, "sites": [["Ta", "4e", 0.25, 0.25, 0], ["H", "4a", 0, 0, 0.25]], "relaxed_in": "r²SCAN", "starting_structure": "a calculated one from the Materials Cloud three-dimensional crystals database, as copied in the data set Massive Atomic Diversity"}, "ground_state": {"method": "r²SCAN", "program": "dft", "energy_above_hull_meV_per_atom": 0, "magnetic_order": "none"}, "notes_on_the_results": {"notes": ["The fit to HSE06's levels misses by more than our check allows. The interpolation misses further points by about 28 meV and puts a band edge 73 meV beyond every calculated level, which is more than our check allows. So the figures are only a guide, and aren't counted as this crystal's values.", "The bands are r²SCAN's, corrected by a fit to HSE06's own levels at 92 k-points. Near the edges the fit misses a point that is left out of it by about 44 meV, on average.", "The bands have an overlap of 4.24 eV, against an overlap of 3.74 eV in r²SCAN with spin–orbit coupling. A narrow gap or an overlap can change much with the method, and these results with it.", "Within 0.3 eV of their top, the valence bands have maxima at a point near k = (0.06, 1, 0) (2 valleys). Here k is in the reciprocal axes of the conventional cell. Valleys with a barrier of under 15 meV between them count as one.", "BoltzTraP2 interpolated the bands from 703 k-points that symmetry leaves distinct, and misses further points in and around the overlap by about 28 meV.", "If the real crystal has a gap, even HSE06 may leave it too narrow or closed, since the structure was relaxed without one, which can move the bonds that set it.", "The undoped crystal's own electrons and holes change the coefficient by 10 μV/K or more up to 10²¹ per cm³ at 300 K, up to 10²¹ at 600 K and up to 10²¹ at 900 K, and the second set's often at heavier doping and lower temperature too. Those values, of which some even have their sign reversed, hang on the overlap, and on giving electrons and holes the same relaxation time.", "The undoped values hang on the overlap, and the coefficient above all on the assumption that electrons and holes have the same relaxation time. At 600 and 900 K the two sets disagree even in its sign, so the bands alone don't settle it.", "No doping that was calculated gives the coefficient the carriers' own sign, so they have no power factor."]}, "run_times": {"this_property": ["r²SCAN+SOC single point with band energies, 6 runs (4 atoms, 1,152 k-points): from 6 s (bands at 40 k-points) to 10 s (bands at 294 k-points) on 16 vCPUs (AMD EPYC), summing to 49 s.", "Gaussian-process model of a hybrid's correction to the bands, 4 runs: 1 to 2 s each on 4 vCPUs (AMD EPYC), summing to 5 s.", "HSE06+SOC single point with band energies, 3 runs (4 atoms, 180 k-points, light settings): from 13 s (bands at 17 k-points) to 16 s (bands at 7 k-points) on 16 vCPUs (AMD EPYC), summing to 45 s.", "BoltzTraP2, band interpolation and Boltzmann transport (4 atoms, 9 bands, 703 irreducible k-points): 22 s on 4 vCPUs (AMD EPYC).", "BoltzTraP2, band interpolation and search for valleys (4 atoms, 9 bands, 703 irreducible k-points): 10 s on 4 vCPUs (AMD EPYC).", "Together these used 28 vCPU-minutes."]}}